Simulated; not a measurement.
{"material": "amorphous Lu₂Si₂O₇ on 4H-SiC", "family": "amorphous insulators on GaN and silicon carbide", "design": {"channel": "4H-SiC", "host": "Si", "guest": "Lu", "share": 0.5, "nitrogen": 0}, "what": "one cell of amorphous Lu₂Si₂O₇", "formula": "Lu20O70Si20", "method": "Quenched from the melt with the learned potential PET-MAD, which also gave the vibrations, and relaxed with its cell in r²SCAN (our DFT code). The gap with vibrations is from one snapshot, so its difference from the gap at rest is noisy. A gap is at Γ. It passes over one filled level for every 20 anions, and up to as many empty ones that are spread over fewer than ten atoms. The optical permittivity is from r²SCAN in VASP.", "check_against_measurements": {"summary": "Barriers for holes were compared with 18 photoemission values from three groups, mostly of simple oxides on GaN. A change of insulator within one group's values was 0.63 eV off, against 1.03 eV for predicting no change, but among the metal oxides alone it was hardly better than predicting no change. Barriers for electrons failed the same check (1.6 eV off, no better than no change), and oxynitrides, the interface's own dipole and the other properties are unchecked.", "properties": {"barrier for holes": {"bar": "missed, with an error in a change of 0.63 eV, where 0.5 was allowed and predicting no change gives 1.03", "least_change_taken_as_resolved": "0.65 eV"}}, "failed": {"barrier for electrons": "an error in a change of 1.63 eV, against a bar of 0.50 and 1.60 for predicting no change"}}, "known_limit": "Against 12 measured cases on GaN and SiC, ten of this method's conduction edges were within about 0.8 eV, as often high as low. MgO's was about 3 eV too low, and that of an oxide of Al and Ti 1.5 eV too high. So a change in the barrier for electrons between insulators was no better than predicting none.", "caveats": ["By our own rule, a cell is partly crystallised if its cations' strongest Bragg peak is over half a perfect crystal's. Glassy ones have 0.15 to 0.4 of it, and some lie between.", "The hybrid's gaps of these glasses can miss those of real films by about 2 eV either way. Silica's is 9.9 eV against a measured 8.9 (Afanas'ev and Stesmans, 2000), and MgO's barriers on GaN are 2.3 eV for holes and 0.1 for electrons, against a measured 1.2 and 2.8 (Supardan and colleagues, 2019)."], "quench_ps": 14.7, "partly_crystallised": false, "density_g_cm3": 5.6, "optical_permittivity_zz": 2.824, "gap_ev": {"r2scan": 4.723, "hse06": 5.959, "dielectric_dependent_pbe0": 7.74, "dielectric_dependent_pbe0_with_vibrations": 7.407}, "cations": {"Lu": {"anions_around": 6.6, "median_bond_angstrom": 2.251}, "Si": {"anions_around": 4.0, "median_bond_angstrom": 1.632}}, "largest_force_left_ev_angstrom": 0.033, "structure_from_learned_potential": {"lattice_angstrom": [[11.546, 0.0, 0.0], [0.0, 11.546, 0.0], [0.0, 0.0, 11.546]], "sites_fractional": [["O", 0.0419, 0.6998, 0.7165], ["Si", 0.7473, 0.5808, 0.292], ["O", 0.3649, 0.8216, 0.7109], ["O", 0.049, 0.4999, 0.5528], ["O", 0.8809, 0.5816, 0.3282], ["Si", 0.2499, 0.6787, 0.9984], ["Si", 0.4592, 0.289, 0.8846], ["Si", 0.9902, 0.1586, 0.6205], ["Si", 0.8908, 0.9425, 0.486], ["O", 0.1549, 0.1064, 0.8916], ["Lu", 0.2479, 0.1241, 0.4833], ["O", 0.3602, 0.2136, 0.9508], ["O", 0.7975, 0.4872, 0.9383], ["O", 0.5898, 0.3252, 0.4855], ["O", 0.0349, 0.8262, 0.9337], ["O", 0.0695, 0.6942, 0.4123], ["Lu", 0.2775, 0.375, 0.3104], ["O", 0.9507, 0.4919, 0.1101], ["O", 0.1969, 0.6868, 0.8656], ["O", 0.3182, 0.1831, 0.3133], ["Lu", 0.4145, 0.6689, 0.6059], ["Lu", 0.2302, 0.2394, 0.7865], ["Lu", 0.5261, 0.8243, 0.8202], ["O", 0.4567, 0.7669, 0.4438], ["O", 0.127, 0.0585, 0.3578], ["O", 0.048, 0.9889, 0.0812], ["O", 0.6867, 0.0081, 0.158], ["Lu", 0.9828, 0.0645, 0.9042], ["O", 0.1738, 0.3256, 0.1669], ["O", 0.7679, 0.6712, 0.5321], ["Si", 0.5827, 0.1873, 0.4861], ["Lu", 0.0328, 0.6118, 0.229], ["O", 0.6585, 0.8272, 0.9597], ["O", 0.909, 0.93, 0.3492], ["O", 0.2603, 0.7557, 0.3466], ["Si", 0.8789, 0.2197, 0.081], ["O", 0.9139, 0.0734, 0.5361], ["Lu", 0.4994, 0.1225, 0.7055], ["O", 0.2371, 0.937, 0.5478], ["O", 0.5996, 0.9156, 0.3279], ["Lu", 0.6453, 0.7916, 0.4684], ["O", 0.5524, 0.6249, 0.8242], ["O", 0.1878, 0.5379, 0.3192], ["O", 0.1579, 0.8953, 0.7646], ["Si", 0.553, 0.4522, 0.4371], ["Lu", 0.8772, 0.9777, 0.1787], ["Lu", 0.7705, 0.0252, 0.689], ["Lu", 0.6338, 0.045, 0.9609], ["O", 0.791, 0.3266, 0.0985], ["O", 0.0124, 0.5229, 0.8713], ["O", 0.174, 0.5932, 0.0765], ["Si", 0.0895, 0.3671, 0.5475], ["O", 0.9211, 0.1339, 0.7425], ["Lu", 0.116, 0.8823, 0.4041], ["Si", 0.3921, 0.8136, 0.3285], ["O", 0.1785, 0.3605, 0.6556], ["O", 0.353, 0.954, 0.3334], ["O", 0.5442, 0.5368, 0.5522], ["O", 0.5868, 0.7635, 0.6496], ["O", 0.8347, 0.8323, 0.0762], ["O", 0.3313, 0.0434, 0.7357], ["O", 0.127, 0.1352, 0.6308], ["O", 0.4512, 0.1416, 0.5193], ["Si", 0.0906, 0.8533, 0.0652], ["Lu", 0.1158, 0.1553, 0.1975], ["O", 0.996, 0.2469, 0.0075], ["O", 0.9737, 0.288, 0.5709], ["O", 0.6372, 0.138, 0.3645], ["O", 0.4712, 0.9559, 0.9523], ["O", 0.7331, 0.5449, 0.1532], ["Si", 0.8012, 0.819, 0.9401], ["O", 0.4886, 0.0807, 0.1999], ["Lu", 0.6739, 0.5996, 0.671], ["Si", 0.4383, 0.5539, 0.8663], ["O", 0.6144, 0.991, 0.7777], ["O", 0.268, 0.0517, 0.1406], ["Si", 0.6046, 0.0407, 0.27], ["O", 0.4356, 0.4458, 0.3653], ["O", 0.4153, 0.2803, 0.7491], ["O", 0.206, 0.3975, 0.874], ["O", 0.8405, 0.6983, 0.8814], ["Si", 0.0999, 0.7771, 0.8144], ["O", 0.4722, 0.4256, 0.9178], ["O", 0.9852, 0.8569, 0.5418], ["Lu", 0.6218, 0.8087, 0.1596], ["O", 0.4483, 0.7832, 0.2058], ["Si", 0.8808, 0.5632, 0.8506], ["O", 0.2294, 0.8185, 0.0398], ["O", 0.3825, 0.6378, 0.9718], ["O", 0.8222, 0.1104, 0.0094], ["O", 0.0502, 0.7927, 0.1832], ["O", 0.2543, 0.6181, 0.5374], ["Si", 0.2718, 0.9243, 0.6837], ["Lu", 0.3088, 0.0364, 0.9629], ["Si", 0.3572, 0.0666, 0.2465], ["Lu", 0.9457, 0.6538, 0.5569], ["O", 0.6916, 0.7106, 0.2955], ["Lu", 0.1015, 0.415, 0.0171], ["O", 0.7623, 0.9207, 0.5368], ["O", 0.6654, 0.4942, 0.3641], ["O", 0.9236, 0.1617, 0.2022], ["O", 0.165, 0.3087, 0.4416], ["O", 0.6561, 0.1438, 0.5993], ["Si", 0.8173, 0.4643, 0.0753], ["Lu", 0.162, 0.5248, 0.7424], ["O", 0.8339, 0.9304, 0.8557], ["O", 0.3535, 0.5549, 0.754], ["Si", 0.2002, 0.64, 0.4131], ["O", 0.8429, 0.5471, 0.7174], ["O", 0.5747, 0.206, 0.8846]]}, "structure_after_r2scan": {"lattice_angstrom": [[11.818, -0.094, -0.145], [-0.094, 11.447, -0.038], [-0.145, -0.038, 11.359]], "sites_fractional": [["O", 0.0456, 0.697, 0.7094], ["Si", 0.7478, 0.5841, 0.2929], ["O", 0.3692, 0.823, 0.7113], ["O", 0.0539, 0.4967, 0.5476], ["O", 0.8789, 0.5912, 0.3357], ["Si", 0.247, 0.679, 0.0031], ["Si", 0.4544, 0.2926, 0.8921], ["Si", 0.9929, 0.1562, 0.6152], ["Si", 0.886, 0.9379, 0.4822], ["O", 0.1535, 0.1058, 0.8917], ["Lu", 0.2507, 0.1223, 0.483], ["O", 0.3582, 0.2122, 0.9533], ["O", 0.8013, 0.4853, 0.9358], ["O", 0.5876, 0.3292, 0.4863], ["O", 0.037, 0.8194, 0.9305], ["O", 0.074, 0.6893, 0.4161], ["Lu", 0.2823, 0.3767, 0.3058], ["O", 0.9505, 0.4874, 0.1148], ["O", 0.1978, 0.6836, 0.866], ["O", 0.3259, 0.1852, 0.3152], ["Lu", 0.4196, 0.6639, 0.6139], ["Lu", 0.2303, 0.2381, 0.7843], ["Lu", 0.5294, 0.8312, 0.8223], ["O", 0.4547, 0.7659, 0.4492], ["O", 0.1323, 0.0556, 0.3542], ["O", 0.0485, 0.9878, 0.081], ["O", 0.6863, 0.0079, 0.1626], ["Lu", 0.9837, 0.0666, 0.9019], ["O", 0.1759, 0.3239, 0.1612], ["O", 0.7647, 0.6749, 0.5372], ["Si", 0.5813, 0.1904, 0.4893], ["Lu", 0.0344, 0.6101, 0.2336], ["O", 0.6647, 0.831, 0.9611], ["O", 0.9036, 0.9263, 0.3435], ["O", 0.258, 0.7583, 0.3522], ["Si", 0.8795, 0.2184, 0.0783], ["O", 0.9165, 0.0698, 0.5294], ["Lu", 0.4997, 0.1273, 0.7109], ["O", 0.2349, 0.9342, 0.5465], ["O", 0.5921, 0.9138, 0.3281], ["Lu", 0.6411, 0.7898, 0.4701], ["O", 0.5411, 0.6313, 0.828], ["O", 0.1904, 0.5366, 0.3217], ["O", 0.1673, 0.8914, 0.7679], ["Si", 0.5553, 0.4579, 0.4388], ["Lu", 0.8744, 0.9775, 0.1721], ["Lu", 0.7692, 0.0285, 0.6888], ["Lu", 0.6283, 0.0554, 0.971], ["O", 0.7919, 0.3231, 0.0973], ["O", 0.0111, 0.5294, 0.8727], ["O", 0.1699, 0.5934, 0.0795], ["Si", 0.0949, 0.3637, 0.5384], ["O", 0.924, 0.1363, 0.7374], ["Lu", 0.1077, 0.8791, 0.4014], ["Si", 0.3876, 0.8138, 0.3338], ["O", 0.1862, 0.3585, 0.6469], ["O", 0.3583, 0.9566, 0.3353], ["O", 0.5515, 0.542, 0.5576], ["O", 0.5907, 0.7712, 0.6543], ["O", 0.8522, 0.8298, 0.0645], ["O", 0.3325, 0.0448, 0.7351], ["O", 0.1264, 0.1318, 0.6291], ["O", 0.4538, 0.1414, 0.5216], ["Si", 0.0885, 0.8512, 0.0659], ["Lu", 0.1178, 0.1518, 0.1942], ["O", 0.9896, 0.2472, 0.9997], ["O", 0.9804, 0.2849, 0.5607], ["O", 0.6359, 0.1395, 0.3684], ["O", 0.4718, 0.9562, 0.9586], ["O", 0.7381, 0.5418, 0.1531], ["Si", 0.8021, 0.819, 0.9317], ["O", 0.4903, 0.0807, 0.1978], ["Lu", 0.6811, 0.6083, 0.6825], ["Si", 0.4317, 0.5571, 0.8737], ["O", 0.6179, 0.0009, 0.7859], ["O", 0.2711, 0.0525, 0.1389], ["Si", 0.6036, 0.0405, 0.2724], ["O", 0.438, 0.4548, 0.3664], ["O", 0.4133, 0.2838, 0.7528], ["O", 0.197, 0.3956, 0.8713], ["O", 0.8262, 0.6949, 0.8639], ["Si", 0.1032, 0.7735, 0.8122], ["O", 0.4658, 0.4302, 0.9299], ["O", 0.9761, 0.8492, 0.5371], ["Lu", 0.6045, 0.8074, 0.1591], ["O", 0.4393, 0.7779, 0.2095], ["Si", 0.8818, 0.5603, 0.8455], ["O", 0.2255, 0.8197, 0.0435], ["O", 0.3769, 0.6385, 0.9813], ["O", 0.8203, 0.1061, 0.0073], ["O", 0.0548, 0.7919, 0.1884], ["O", 0.2585, 0.6179, 0.5445], ["Si", 0.2747, 0.9217, 0.6831], ["Lu", 0.3069, 0.0313, 0.9589], ["Si", 0.3616, 0.0684, 0.2458], ["Lu", 0.9403, 0.6457, 0.5488], ["O", 0.6884, 0.7123, 0.2905], ["Lu", 0.0976, 0.4151, 0.0148], ["O", 0.7592, 0.9241, 0.5314], ["O", 0.6654, 0.4982, 0.3649], ["O", 0.9294, 0.1617, 0.1998], ["O", 0.1662, 0.3053, 0.4311], ["O", 0.6543, 0.15, 0.6056], ["Si", 0.8196, 0.4617, 0.0754], ["Lu", 0.1616, 0.5248, 0.7362], ["O", 0.8392, 0.9267, 0.8442], ["O", 0.3491, 0.5517, 0.7582], ["Si", 0.2027, 0.6396, 0.4185], ["O", 0.8458, 0.5363, 0.7097], ["O", 0.5696, 0.2148, 0.8961]]}, "run_times": ["r²SCAN and HSE06 on the channel's crystal in our DFT code (8 atoms): 8 s on 16 vCPUs (Intel Xeon).", "melt, quench and vibrations of the glass with PET-MAD, 6 runs (110 atoms): 1,744 to 3,877 s each on 4 vCPUs (AMD EPYC).", "r²SCAN relaxation of the glass in our DFT code, 6 runs (110 atoms): 116 to 485 s each on 16 vCPUs (AMD EPYC, Intel Xeon).", "levels of the glass in our DFT code, once with HSE06 and twice with dielectric-dependent PBE0, 6 runs (110 atoms): 393 to 853 s each on 16 vCPUs (AMD EPYC, Intel Xeon).", "melt and quench of the insulator on the channel with PET-MAD, 10 runs (279 atoms): 1,204 to 2,009 s each on 16 vCPUs (AMD EPYC).", "r²SCAN relaxation of the stack in our DFT code, 10 runs (375 atoms): 224 to 654 s each on 16 vCPUs (AMD EPYC, Intel Xeon)."]}